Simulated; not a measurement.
{"formula": "Ni3CoF8", "space_group": "C222", "property": "band gap", "method": {"name": "HSE06, without phonons or spin–orbit coupling", "program": "dft", "known_error": "In our tests on 44 magnetic insulators of 3d metals, HSE06 missed the measured gap, mostly an edge of absorption, by 0.7 eV on average, and was usually too wide."}, "notes": ["HSE06's band edges were sought on its k-mesh, at points where the ground state's bands lie at or near their edges, and where its own levels pointed to a narrower gap. So a place that symmetry doesn't fix is usually taken from those bands, and is only rough.", "Excitations within a partly filled d shell can absorb light far below this gap.", "Coordinates of k are in the reciprocal axes of the conventional cell.", "The remaining notes are on the crystal's structure and ground state.", "r²SCAN+U can choose the wrong magnetic order, or give one to a crystal that really has none."], "caution": "The crystal's structure or ground state is in some doubt; see the notes after the results.", "structure": {"cell": {"a": 5.431, "b": 9.196, "c": 5.979}, "sites": [["Ni", "2a", 0, 0, 0], ["Ni", "4k", 0.25, 0.25, 0.7518], ["Co", "2d", 0, 0, 0.5], ["F", "4g", 0, 0.219, 0], ["F", "4h", 0, 0.2217, 0.5], ["F", "8l", 0.2442, 0.0311, 0.7538]], "relaxed_in": "r²SCAN+U (U = 2.4 eV on Ni and 2.3 eV on Co)", "starting_structure": "a calculated one from the Alexandria database"}, "values": {"band_gap_eV": 5.01, "gap_type": "direct", "valence_top_at": "near k = (0.5, 0, 0.5)", "conduction_bottom_at": "near k = (0.5, 0, 0.5)", "least_direct_gap_eV": 5.01, "sizes_of_the_largest_moments_within_atomic_spheres_μB": {"Co": 2.65, "Ni": 1.76}}, "ground_state": {"method": "r²SCAN+U", "program": "dft", "energy_above_hull_meV_per_atom": 100, "band_gap_eV": 3.99, "magnetic_order": "ferrimagnetic", "kind_of_order_is_decided_in_this_method": false}, "notes_on_the_results": {"notes": ["Both edges belong to the minority spin.", "The valence bands are as high at the zone-boundary point k = (0.5, 0.5, 0.5), to within 0.01 eV.", "The remaining notes are on the crystal's structure and ground state.", "The magnetic order is undecided, since the lowest states are too close to rank with confidence."]}, "run_times": {"this_property": ["HSE06 single point with band energies (12 atoms, 32 k-points, bands at 6 k-points, spin-polarised): 58 s on 16 vCPUs (AMD EPYC)."]}}